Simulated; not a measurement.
{"formula": "FeO", "space_group": "C2/m", "property": "the paramagnet's gap, local moments and mass enhancement, from its d electrons' repulsion", "method": {"name": "DFT+DMFT, starting from the crystal as relaxed in r²SCAN+U (U = 2.5 eV on Fe)", "program": "w2dynamics 1.1.5; Quantum ESPRESSO 7.5; TRIQS 4.0.2", "settings": {"double_counting": "following", "bands": "pbesol", "kelvin": 600, "anion_u": true}, "run_in": "PBEsol+DMFT at 600 K", "by_quantity": ["band gap: PBEsol+DMFT at 600 K, paramagnetic"], "in_general": "Dynamical mean-field theory solves open d shells' density–density repulsion by quantum Monte Carlo, without magnetic order, spin–orbit coupling or correlations between atoms. It starts from DFT, with a fixed U lowering anions' p levels. U is from linear response (±0.5 eV), and J 70% of the atom's. Gaps are mostly within 1 eV of measurement (Fe₂O₃'s is nearly doubled), γ within about threefold. Some Mott insulators stay metallic. This calculation starts from PBEsol's bands. In our tests its gaps on r²SCAN's and PBEsol's bands differed by up to about 0.8 eV, either way. On r²SCAN's its γ was lower in 9 of 10 metals, typically by 15%, and so further below measurement in 8. On r²SCAN's bands over a third of the high-spin oxides of Mn, Fe and Co didn't settle, and so got no values. On PBEsol's, the fluoride MnF₂'s gap is 2 to 4 eV too narrow. Quantum ESPRESSO gives the bands and U. TRIQS gives the orbitals and lattice sums, and w2dynamics the Monte Carlo, which TRIQS repeats. Our own scripts run the loop, fit the self-energy, and derive gaps, masses and γ.", "caveats": ["A broad band may give none, though it holds many states. The gap is found from a self-energy that is continued from imaginary frequencies, so gaps that differ by under about 0.4 eV may differ only by noise.", "Hund's coupling, the double counting and the use of a U on anions were chosen here to suit measured gaps, masses and heat capacities, perhaps including this crystal's.", "Real wüstite lacks some of its Fe. This is ideal FeO, starting from the slightly rhombohedral cell that was measured at 10 K."]}, "notes": ["DFT+DMFT of the paramagnet at 600 K, by w2dynamics and TRIQS on Quantum ESPRESSO's PBEsol bands without spin. The p levels are lowered by a fixed U, from linear response in other compounds: 8 eV on O. The d shells have U from linear response and J at 70% of the free atom's: 6.7 and 0.82 eV for Fe."], "structure": {"cell": {"a": 5.113, "b": 3.202, "c": 3.185, "beta": 127.23}, "sites": [["Fe", "2a", 0, 0, 0], ["O", "2d", 0, 0.5, 0.5]], "relaxed_in": "r²SCAN+U (U = 2.5 eV on Fe)", "starting_structure": "a measured one from the Crystallography Open Database"}, "values": {"paramagnet's_state_by_DMFT_(insulator_semimetal_bad_metal_damped_metal_or_Fermi_liquid)": "insulator", "paramagnet's_gap_by_DMFT_in_eV": 2.4, "magnetic_ions'_share_of_the_states_at_the_poorer_edge_of_the_gap_by_DMFT_taken_as_0_if_there_is_no_gap_or_a_wide_band_sets_it_in_%": 0, "mass_enhancement_by_DMFT": null, "electronic_heat_capacity_coefficient_γ_by_DMFT_per_formula_unit_in_mJ/(mol_K²)": null, "paramagnet's_largest_lasting_local_moment_along_one_axis_by_DMFT_in_μB": 3.8, "largest_instantaneous_local_moment_along_one_axis_by_DMFT_in_μB": 3.87}, "notes_on_the_results": {"notes": ["The paramagnet is an insulator, with a gap of 2.4 eV, where the bands have none. A wide band with few states sets that gap. The main bodies of states begin 3.6 eV apart, and are 93% Fe d on the filled side and 93% Fe d on the empty one.", "Fe's d shell holds 6.12 electrons with its share of the bonds (6.47 in the bands), and that number fluctuates by ±0.38. Electrons in each orbital, lowest level first (z lies about along the site's two shortest bonds, and x across those, towards a neighbouring O): t₂g 1.43; t₂g 1.42; t₂g (dxy) 1.18; eg (dx²−y²) 1.04; eg (dz²) 1.05.", "Fe's moment is 3.87 μB at any instant, as a root mean square along one axis, and 3.85 μB of that lasts rather than being screened. Its d states peak at about −3.3 and +3.0 eV from the middle of the gap. Peaks that lie over 1 eV away are rough, and may merge. A broad band may give none, though it holds many states. The gap is found from a self-energy that is continued from imaginary frequencies, so gaps that differ by under about 0.4 eV may differ only by noise."]}, "run_times": {"this_calculation": ["Quantum ESPRESSO, DFPT@PBEsol linear-response Hubbard U with its ground state (2 atoms, 1 perturbed atom, coarse k- and q-meshes): 46 s on 16 vCPUs (AMD EPYC)."]}}